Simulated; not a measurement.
{"material": "amorphous SiO₂/largely crystalline HfO₂ with an oxide layer of 75% Po and 25% Ta", "family": "dipole layers between amorphous silica and largely crystalline hafnia", "design": {"dopant": "Po", "codopant": "Ta", "share": 25}, "added_cations_1e14_per_cm2": {"Po": 5.44, "Ta": 1.81}, "method": "Learned potentials made this structure. NEP89 quenched the two films, and PET-MAD relaxed them, and then, with every mass set to 25 u, melted the middle of the stack at 5000 K, held it at 3200 K for 4.5 ps, cooled it to 1400 K in 9 ps and then to 100 K, and relaxed it. r²SCAN at 500 eV (PAW, Γ point, dipole correction) then relaxed it for up to 12 steps, towards 0.12 eV/Å. Atoms tagged 0 stayed where the potentials put them, and those tagged 2 moved as one body. The undoped stacks' and crystalline oxides' values were calculated beforehand in the DFT code, with the same PAW files. A threshold shift is the vacuum step of a blank, which is the same stack with a layer of HfO₂, less this stack's.", "check_against_measurements": "This method missed its check: for six elements, differences between mean shifts were 0.32 V off, where 0.25 was allowed and predicting no change gives 0.44. That supports a large change's direction, and not its size. The other quantities are unchecked. No measured shift was compared for Po.", "limits": "There is no silicon channel, gate metal or fixed charge, and the layer was put at the interface by hand. The potentials have no explicit long-range electrostatics. PET-MAD's energies favour large dipoles more than r²SCAN's do, so it probably exaggerates differences between layers. The slab's free faces can set its gap. The melt's height is fixed by an assumed volume for each oxide, which the added thickness mostly repeats.", "note": "This is one small glass. Its step scatters from glass to glass by 0.6 to 1.2 V, depending on the layer, so only the mean of many is a prediction. A state's shares are as the DFT code divides it among the atoms, and another division would give other shares.", "zero_of_the_shifts": "The blank only adds HfO₂ to HfO₂, which should shift nothing, yet its vacuum step lies 0.26 ± 0.05 V from that of the stack with no layer, for an unknown cause. So the zero of these shifts is unsure by about that much, and those from the blank were mostly more negative than the measured ones.", "threshold_shift_of_all_cells_V": {"mean": -0.857, "standard_error": 0.063, "cells": 126, "mean_from_the_stack_with_no_layer": -0.587}, "r2SCAN": {"vacuum_step_hafnia_less_silica_eV": 0.872, "slab_gap_eV": 1.565, "highest_filled_state_shares": {"Si": 0.0, "O": 0.95, "Hf": 0.05, "Po": 0.0, "Ta": 0.0}, "lowest_empty_state_shares": {"Si": 0.03, "O": 0.45, "Hf": 0.0, "Po": 0.52, "Ta": 0.0}, "threshold_shift_V": -2.955, "largest_force_left_eV_per_angstrom": 0.111, "dopants": {"Po": {"effective_coordination_number": 3.9, "oxygen_bond_angstrom": 2.095, "share_of_its_oxygens_on_Si": 0.48, "share_of_its_oxygens_on_Hf": 0.48}, "Ta": {"effective_coordination_number": 4.94, "oxygen_bond_angstrom": 1.951, "share_of_its_oxygens_on_Si": 0.17, "share_of_its_oxygens_on_Hf": 0.58}}, "Si_O_Si_bridges": 40, "oxygens_on_one_Si": 16, "O_O_bonds": 0}, "structure_from_the_learned_potentials": {"cell_angstrom": [10.5, 10.5, 30.0], "elements": "Si Si Si O O Si O Si O O O O O Si O Si O Si O O O Si O O Si O O O O O Si Si Si O Si Si O Si O O O O Si O Si O O O O O Si Si O O O Si Si O O O Si O O Si O O O O O O O O Hf O O O Hf O O O O O O O O O O O Hf Hf O O O O Hf O Hf Hf Hf Hf Hf O O O O Hf O Hf O Hf Hf O O O O Hf O O Hf O Hf Hf Hf O O Hf Hf O Hf Hf O O O O Hf O O O O O O O O O O O Po O O O Po Ta O O O Po Po Po Ta O O O O O O Po O O O", "tags": "1000001001111010101000100000111111001100000110100011111111101111011010001222122122122221111112211121212112121222112111222112211122122121112212211111111111111111111111111", "positions_angstrom": [[3.407, 9.167, 12.382], [4.351, 6.326, 8.966], [2.448, 8.462, 8.118], [2.838, 4.144, 6.278], [7.627, 9.33, 5.42], [5.653, 1.527, 7.867], [5.202, 0.714, 9.18], [7.677, 0.293, 6.114], [6.146, 0.677, 6.548], [5.471, 4.013, 14.928], [9.889, 8.196, 10.5], [3.838, 6.249, 10.465], [1.874, 9.634, 12.435], [7.079, 5.138, 6.22], [7.772, 4.618, 12.119], [1.261, 4.443, 6.527], [2.885, 1.329, 10.185], [0.442, 7.311, 6.468], [10.095, 0.293, 12.19], [1.574, 8.473, 6.734], [0.241, 3.421, 5.726], [9.214, 2.897, 6.042], [3.636, 4.719, 12.484], [8.537, 1.519, 5.383], [8.112, 7.9, 6.05], [5.745, 7.101, 8.808], [7.882, 7.853, 7.671], [10.353, 6.924, 7.919], [9.725, 3.716, 10.222], [9.672, 4.985, 16.919], [0.277, 7.323, 9.472], [8.779, 0.437, 11.271], [7.221, 5.995, 12.848], [0.586, 5.929, 10.222], [7.291, 6.694, 8.66], [4.309, 4.074, 6.956], [4.203, 9.966, 13.561], [6.12, 8.793, 17.052], [3.362, 9.729, 8.466], [4.557, 2.524, 7.268], [8.149, 4.062, 5.658], [8.451, 0.153, 7.532], [8.473, 1.536, 8.4], [8.039, 1.794, 11.924], [3.82, 0.087, 9.754], [7.405, 5.312, 7.812], [1.519, 8.325, 9.412], [3.285, 7.091, 8.032], [7.002, 2.208, 8.47], [9.685, 7.836, 5.616], [0.722, 10.37, 13.323], [8.427, 8.015, 11.113], [7.859, 6.831, 10.136], [9.963, 2.861, 18.782], [1.244, 1.193, 14.074], [4.629, 1.044, 13.761], [7.231, 0.319, 15.089], [9.108, 0.996, 9.793], [4.085, 9.526, 10.954], [4.376, 4.826, 8.39], [4.164, 6.191, 12.06], [3.492, 7.555, 12.662], [8.261, 7.246, 12.532], [0.681, 4.387, 9.74], [0.984, 4.418, 8.147], [1.722, 3.622, 10.705], [8.0, 9.599, 14.329], [9.368, 2.627, 7.64], [6.226, 1.066, 14.04], [7.318, 6.586, 5.485], [1.026, 5.926, 5.89], [5.529, 4.662, 6.03], [0.728, 9.927, 20.497], [3.757, 6.38, 22.794], [6.244, 1.133, 24.553], [3.757, 9.879, 22.796], [6.552, 2.665, 20.401], [6.287, 6.38, 22.596], [1.04, 6.376, 22.617], [5.121, 4.626, 20.943], [6.243, 4.631, 24.551], [3.445, 1.126, 24.614], [1.775, 0.883, 19.594], [8.684, 8.127, 24.617], [0.999, 4.626, 24.574], [6.244, 8.136, 24.546], [9.014, 2.873, 22.802], [4.182, 6.538, 15.215], [6.324, 9.788, 20.419], [3.84, 7.934, 19.258], [2.6, 6.889, 17.606], [0.078, 4.672, 20.942], [4.521, 9.958, 19.322], [6.286, 9.887, 22.592], [2.296, 6.377, 24.197], [7.897, 6.343, 18.882], [1.018, 6.418, 20.356], [8.389, 4.417, 18.394], [10.131, 1.124, 23.097], [1.851, 1.99, 15.878], [7.537, 9.878, 24.181], [2.07, 8.556, 19.92], [1.041, 9.878, 22.616], [5.065, 2.854, 18.98], [2.841, 3.072, 20.25], [2.296, 2.875, 24.196], [7.457, 2.624, 18.326], [10.128, 4.624, 23.099], [7.596, 8.152, 20.656], [7.537, 6.377, 24.184], [2.296, 9.877, 24.197], [9.013, 9.876, 22.8], [10.249, 8.014, 20.933], [0.23, 9.237, 14.381], [6.288, 2.876, 22.594], [0.839, 2.851, 20.348], [4.318, 1.875, 12.406], [7.475, 0.897, 20.298], [7.536, 2.874, 24.183], [3.444, 8.127, 24.613], [4.875, 4.629, 23.078], [3.817, 4.664, 19.268], [6.526, 6.281, 20.445], [1.041, 2.871, 22.615], [3.759, 2.878, 22.798], [8.93, 8.06, 19.036], [3.674, 1.318, 19.412], [1.018, 6.763, 15.638], [4.874, 8.131, 23.075], [4.876, 1.129, 23.077], [1.668, 4.69, 18.729], [1.0, 8.128, 24.574], [8.683, 4.624, 24.615], [5.782, 6.323, 12.216], [10.13, 8.127, 23.099], [7.622, 4.4, 20.356], [3.838, 1.691, 15.013], [9.203, 8.801, 16.975], [1.0, 1.129, 24.574], [8.686, 1.124, 24.616], [10.341, 1.237, 21.089], [9.014, 6.376, 22.805], [3.443, 4.628, 24.612], [5.055, 8.026, 20.945], [2.978, 6.24, 20.255], [1.49, 3.911, 15.988], [9.156, 8.087, 15.156], [5.166, 6.317, 18.948], [0.419, 1.134, 16.844], [4.515, 8.511, 17.268], [5.192, 2.732, 16.668], [0.947, 5.413, 17.079], [3.298, 1.84, 17.415], [7.894, 9.559, 11.225], [9.806, 9.902, 19.159], [2.847, 7.875, 15.867], [3.727, 3.155, 10.958], [9.316, 3.346, 12.191], [5.83, 5.635, 15.818], [6.918, 9.052, 18.449], [4.292, 4.522, 17.145], [8.21, 1.398, 15.762], [5.022, 1.215, 21.012], [6.213, 10.176, 16.195], [0.038, 6.769, 18.625], [9.091, 1.141, 17.824], [6.873, 4.758, 17.078], [6.693, 7.516, 16.236], [7.219, 5.867, 14.422]]}, "structure_after_r2SCAN": {"cell_angstrom": [10.5, 10.5, 30.0], "elements": "Si Si Si O O Si O Si O O O O O Si O Si O Si O O O Si O O Si O O O O O Si Si Si O Si Si O Si O O O O Si O Si O O O O O Si Si O O O Si Si O O O Si O O Si O O O O O O O O Hf O O O Hf O O O O O O O O O O O Hf Hf O O O O Hf O Hf Hf Hf Hf Hf O O O O Hf O Hf O Hf Hf O O O O Hf O O Hf O Hf Hf Hf O O Hf Hf O Hf Hf O O O O Hf O O O O O O O O O O O Po O O O Po Ta O O O Po Po Po Ta O O O O O O Po O O O", "tags": "1000001001111010101000100000111111001100000110100011111111101111011010001222122122122221111112211121212112121222112111222112211122122121112212211111111111111111111111111", "positions_angstrom": [[3.268, 9.229, 12.392], [4.351, 6.326, 8.966], [2.448, 8.462, 8.118], [2.838, 4.144, 6.278], [7.627, 9.33, 5.42], [5.653, 1.527, 7.867], [5.209, 0.698, 9.169], [7.677, 0.293, 6.114], [6.146, 0.677, 6.548], [5.492, 4.004, 14.943], [9.865, 8.192, 10.498], [3.845, 6.23, 10.464], [1.724, 9.666, 12.432], [7.079, 5.138, 6.22], [7.661, 4.629, 12.111], [1.261, 4.443, 6.527], [2.889, 1.429, 10.05], [0.442, 7.311, 6.468], [9.963, 0.372, 12.238], [1.574, 8.473, 6.734], [0.241, 3.421, 5.726], [9.214, 2.897, 6.042], [3.545, 4.773, 12.5], [8.537, 1.519, 5.383], [8.112, 7.9, 6.05], [5.745, 7.101, 8.808], [7.882, 7.853, 7.671], [10.353, 6.924, 7.919], [9.654, 3.747, 10.229], [9.522, 4.946, 16.939], [0.267, 7.321, 9.48], [8.695, 0.446, 11.26], [7.146, 6.013, 12.88], [0.567, 5.924, 10.216], [7.291, 6.694, 8.66], [4.309, 4.074, 6.956], [4.036, 10.021, 13.58], [5.978, 8.786, 17.064], [3.362, 9.729, 8.466], [4.557, 2.524, 7.268], [8.149, 4.062, 5.658], [8.451, 0.153, 7.532], [8.473, 1.536, 8.4], [7.887, 1.814, 11.811], [3.788, 0.137, 9.736], [7.405, 5.312, 7.812], [1.51, 8.32, 9.405], [3.285, 7.091, 8.032], [7.002, 2.208, 8.47], [9.685, 7.836, 5.616], [0.59, 10.391, 13.373], [8.4, 8.007, 11.114], [7.862, 6.813, 10.127], [9.818, 2.827, 18.836], [1.124, 1.21, 14.107], [4.508, 1.091, 13.784], [7.093, 0.29, 15.092], [9.105, 0.993, 9.788], [3.964, 9.61, 10.972], [4.376, 4.826, 8.39], [4.089, 6.238, 12.088], [3.388, 7.609, 12.62], [8.212, 7.236, 12.522], [0.626, 4.376, 9.746], [0.984, 4.418, 8.147], [1.646, 3.615, 10.738], [7.815, 9.532, 14.335], [9.368, 2.627, 7.64], [6.11, 1.051, 14.018], [7.318, 6.586, 5.485], [1.026, 5.926, 5.89], [5.529, 4.662, 6.03], [0.569, 9.889, 20.534], [3.585, 6.338, 22.816], [6.072, 1.092, 24.575], [3.585, 9.838, 22.818], [6.388, 2.624, 20.466], [6.114, 6.338, 22.618], [0.867, 6.334, 22.64], [4.962, 4.59, 20.945], [6.071, 4.59, 24.573], [3.272, 1.084, 24.636], [1.632, 0.833, 19.628], [8.512, 8.086, 24.639], [0.826, 4.585, 24.596], [6.072, 8.095, 24.568], [8.841, 2.831, 22.824], [4.091, 6.495, 15.174], [6.16, 9.767, 20.46], [3.688, 7.914, 19.287], [2.493, 6.846, 17.623], [-0.082, 4.636, 20.932], [4.369, 9.922, 19.338], [6.114, 9.845, 22.614], [2.124, 6.335, 24.219], [7.793, 6.3, 18.951], [0.872, 6.394, 20.396], [8.284, 4.36, 18.467], [9.959, 1.083, 23.119], [1.791, 2.02, 15.925], [7.365, 9.836, 24.203], [1.905, 8.506, 19.936], [0.868, 9.836, 22.638], [4.937, 2.82, 18.985], [2.695, 3.042, 20.237], [2.123, 2.834, 24.219], [7.314, 2.582, 18.284], [9.956, 4.583, 23.121], [7.434, 8.139, 20.668], [7.364, 6.336, 24.206], [2.123, 9.835, 24.22], [8.841, 9.834, 22.822], [10.074, 7.987, 20.922], [0.058, 9.238, 14.373], [6.116, 2.834, 22.616], [0.699, 2.804, 20.419], [4.195, 1.884, 12.379], [7.316, 0.872, 20.308], [7.364, 2.832, 24.205], [3.272, 8.085, 24.635], [4.703, 4.588, 23.1], [3.674, 4.647, 19.288], [6.37, 6.255, 20.48], [0.869, 2.83, 22.637], [3.587, 2.837, 22.82], [8.775, 8.038, 19.067], [3.517, 1.278, 19.418], [0.921, 6.734, 15.634], [4.702, 8.089, 23.097], [4.704, 1.088, 23.099], [1.547, 4.678, 18.722], [0.828, 8.087, 24.596], [8.51, 4.582, 24.637], [5.705, 6.373, 12.262], [9.957, 8.086, 23.121], [7.461, 4.343, 20.385], [3.73, 1.781, 14.993], [9.092, 8.796, 16.983], [0.828, 1.087, 24.596], [8.514, 1.082, 24.638], [10.177, 1.191, 21.098], [8.842, 6.335, 22.827], [3.271, 4.587, 24.634], [4.904, 7.99, 20.954], [2.832, 6.209, 20.276], [1.397, 3.919, 16.049], [9.004, 8.086, 15.186], [5.032, 6.295, 18.958], [0.341, 1.157, 16.873], [4.375, 8.488, 17.273], [5.183, 2.751, 16.779], [0.789, 5.424, 17.128], [3.237, 1.771, 17.416], [7.846, 9.547, 11.18], [9.65, 9.907, 19.161], [2.752, 7.783, 15.888], [3.642, 3.209, 11.005], [9.148, 3.328, 12.156], [5.741, 5.604, 15.85], [6.786, 9.044, 18.452], [4.195, 4.491, 17.144], [8.102, 1.333, 15.756], [4.853, 1.187, 21.02], [6.056, 10.177, 16.203], [-0.091, 6.744, 18.625], [9.015, 1.097, 17.851], [6.76, 4.753, 17.139], [6.579, 7.521, 16.24], [7.184, 5.894, 14.448]]}, "run_times": ["melt and quench of 2 cells with the learned potential PET-MAD, 64 runs (169 atoms): 2,143 to 4,948 s each on 4 vCPUs (AMD EPYC, Intel Xeon).", "r²SCAN relaxation, 128 runs (169 atoms): 543 to 2,041 s each on 16 vCPUs (AMD EPYC, Intel Xeon).", "HSE06 single point, 4 runs (169 atoms): 779 to 1,603 s each on 16 vCPUs (AMD EPYC)."]}